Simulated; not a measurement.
{"material": "amorphous Si₈₆Mg₁₄ oxynitride with 66% N", "family": "silicate glasses and oxynitrides", "design": {"base": "Si", "second": "Mg", "second_percent": 14, "third": null, "third_percent": 0, "fourth": null, "fourth_percent": 0, "nitrogen": 66}, "nominal_atomic_percent": {"Mg": 5.84, "N": 38.48, "O": 19.82, "Si": 35.86}, "method": "One cell of this glass, which learned potentials quenched from the melt and DFT then relaxed. One cell's values scatter about the glass's. Springs kept the hot anions from pairing. So fast a quench leaves more disorder than a real glass has, and the composition may really crystallise or unmix. VASP then calculated the cells in r²SCAN+rVV10 at one k-point, without spin. A cell counts as relaxed if no force is over 0.15 eV/Å. A learned potential proposes how the ions follow a strain or a field, and directions in which it slides are pinned. That can leave one cell's modulus a fifth too high. The moduli are Voigt's averages, an upper bound. Neighbours are counted within 1.32 times the cation's usual distance to its three nearest anions, and their means are over the cations. The mean bond length averages each kind of bond's median. The formation energy is from the elements' crystals and molecules, whose runs had their own cutoff and k-meshes, with no correction. The electrons' responses are plain r²SCAN's. The spectrum is of independent electrons on a finer mesh, with the empty bands raised by HSE06's shift. Tauc's line is fitted where α is 30,000 to 200,000 per cm, and no gap is given where it ends well below the cells' lowest transitions. The index is at 633 nm, from ε∞ in a finite field, with that spectrum's dispersion.", "check_against_measurements": {"summary": "Against measurements on dense films and bulk glasses of oxides and oxynitrides, this method's mean error, and its root-mean-square error in a change, were: density 1% low and 5% (45 cases); Young's modulus 18% low and 21% (29 cases); index 1% high and 3% (34 cases); dielectric constant κ 3% low and 37% (76 cases); Tauc gap 13% low and 23% (31 cases, and 1 with no value). Over amorphous materials of all sorts, they were 1% high and 2% for 50 bond lengths, and 1% high and 13% for 53 coordination numbers. No formation energy or thermal conductivity was compared.", "properties": {"density": {"bar": "met", "least_change_taken_as_resolved": "12%"}, "Young's modulus": {"bar": "missed, with an error in a change of 21% (23% among films), against a bar of 11% and 64% for predicting no change", "least_change_taken_as_resolved": "26%"}, "refractive index": {"bar": "missed, with an error in a change of 4.1% among films, against a bar of 3.5% and 19% for predicting no change", "least_change_taken_as_resolved": "7%"}, "dielectric constant κ": {"bar": "missed, with an error in a change of 37% (45% among films), against a bar of 15% and 90% for predicting no change", "least_change_taken_as_resolved": "45%"}, "Tauc gap": {"bar": "missed, with an error in a change of 23%, against a bar of 9% and 39% for predicting no change", "least_change_taken_as_resolved": "26%"}, "mean bond length": {"bar": "missed, with an error in a change of 2.7% among films, against a bar of 2% and 22% for predicting no change", "least_change_taken_as_resolved": "4%"}, "mean coordination number": {"bar": "missed, with an error in a change of 13% (15% among films), against a bar of 10% and 69% for predicting no change", "least_change_taken_as_resolved": "17%"}}}, "atoms_in_the_cell": {"Mg": 5, "N": 38, "O": 20, "Si": 36}, "density_g_per_cm3": 2.811, "youngs_modulus_gpa": 173.977, "mean_coordination": 4.024, "mean_bond_length_angstrom": 1.757, "formation_energy_ev_per_atom": -1.676, "static_dielectric_constant": 6.837, "refractive_index": 1.843, "tauc_gap_ev": 4.972, "bulk_modulus_gpa": 118.751, "shear_modulus_gpa": 69.268, "electronic_dielectric_constant": 3.317, "hse06_gap_between_levels_at_gamma_ev": 4.064, "failures": [], "structure_from_the_learned_potential": {"cubic_cell_side_angstrom": 10.56, "positions_angstrom": {"Mg": [[2.613, 5.712, 9.103], [7.676, 5.831, 7.52], [9.546, 6.16, 0.269], [2.04, 0.439, 10.261], [0.616, 4.812, 5.336]], "N": [[7.653, 3.263, 10.183], [0.353, 6.346, 6.559], [7.323, 3.91, 7.024], [10.437, 8.71, 2.603], [9.06, 8.107, 0.169], [2.197, 9.73, 3.777], [5.069, 0.868, 2.68], [1.605, 2.081, 9.08], [6.606, 1.539, 8.285], [6.105, 10.499, 0.039], [5.657, 1.037, 5.501], [3.926, 0.566, 9.034], [3.533, 5.594, 7.308], [8.498, 0.668, 6.357], [7.44, 0.599, 2.94], [4.316, 8.374, 7.809], [3.28, 5.789, 0.538], [2.124, 7.004, 3.061], [6.727, 8.843, 1.63], [3.074, 0.337, 6.711], [9.096, 6.285, 8.815], [9.232, 2.612, 2.297], [9.476, 2.651, 8.112], [4.285, 8.775, 2.898], [10.393, 9.023, 5.376], [9.829, 9.085, 8.202], [1.124, 7.102, 9.182], [2.55, 4.34, 4.93], [5.767, 6.356, 2.126], [7.148, 5.37, 4.334], [3.654, 2.739, 6.968], [8.354, 7.244, 6.106], [0.47, 6.02, 1.521], [5.009, 2.397, 0.131], [10.284, 0.719, 3.574], [5.903, 6.913, 6.558], [7.015, 8.211, 9.015], [10.074, 3.03, 5.241]], "O": [[4.987, 7.759, 10.545], [8.337, 5.054, 1.571], [3.025, 0.71, 1.475], [1.212, 2.991, 3.083], [5.097, 4.195, 5.427], [10.227, 3.621, 10.552], [6.274, 3.784, 1.947], [6.5, 9.652, 6.903], [9.242, 0.102, 1.079], [3.602, 3.245, 2.372], [0.306, 0.762, 6.724], [5.694, 5.132, 10.27], [6.527, 8.042, 4.151], [3.483, 7.63, 5.329], [3.276, 1.748, 4.379], [0.855, 4.618, 8.533], [1.987, 9.607, 8.605], [10.176, 6.493, 4.152], [0.746, 9.512, 0.071], [7.023, 2.827, 4.319]], "Si": [[3.006, 8.165, 3.896], [8.74, 7.984, 9.079], [4.184, 1.977, 1.575], [9.954, 9.187, 1.018], [3.66, 4.306, 6.223], [0.748, 8.701, 9.116], [2.674, 3.186, 3.765], [0.141, 6.133, 8.182], [3.532, 10.344, 2.848], [6.139, 3.68, 0.3], [3.994, 1.437, 5.835], [7.028, 6.916, 5.194], [9.022, 0.93, 2.443], [2.11, 6.152, 1.594], [6.843, 0.647, 6.78], [10.369, 2.457, 3.691], [4.895, 6.253, 0.615], [9.943, 7.323, 5.625], [5.461, 1.125, 9.543], [6.414, 10.51, 1.745], [9.834, 10.032, 6.697], [2.841, 1.668, 7.999], [9.721, 1.955, 6.509], [3.456, 9.812, 7.931], [6.93, 5.155, 2.626], [5.806, 7.968, 2.723], [4.14, 7.012, 6.698], [0.275, 3.152, 9.061], [0.366, 7.076, 2.843], [6.707, 4.015, 5.429], [7.766, 2.904, 8.376], [6.038, 8.307, 7.598], [8.877, 3.54, 0.911], [0.425, 9.769, 3.911], [6.33, 1.411, 3.968], [6.303, 8.754, 10.503]]}}, "structure_relaxed_by_dft": {"cubic_cell_side_angstrom": 10.545, "positions_angstrom": {"Mg": [[2.616, 5.684, 9.088], [7.666, 5.82, 7.509], [9.525, 6.14, 0.27], [2.041, 0.434, 10.264], [0.629, 4.812, 5.334]], "N": [[7.641, 3.258, 10.17], [0.368, 6.345, 6.561], [7.315, 3.903, 7.007], [10.41, 8.696, 2.611], [9.051, 8.093, 0.176], [2.178, 9.72, 3.791], [5.076, 0.902, 2.661], [1.604, 2.07, 9.076], [6.587, 1.547, 8.258], [6.098, 10.49, 0.025], [5.64, 1.032, 5.474], [3.915, 0.557, 9.016], [3.526, 5.568, 7.292], [8.486, 0.672, 6.349], [7.433, 0.587, 2.934], [4.31, 8.343, 7.805], [3.275, 5.756, 0.53], [2.134, 7.013, 3.035], [6.727, 8.831, 1.624], [3.068, 0.304, 6.683], [9.087, 6.265, 8.803], [9.208, 2.607, 2.297], [9.462, 2.646, 8.106], [4.295, 8.82, 2.926], [10.37, 9.012, 5.382], [9.821, 9.075, 8.203], [1.132, 7.079, 9.189], [2.547, 4.323, 4.908], [5.737, 6.356, 2.131], [7.136, 5.367, 4.328], [3.622, 2.714, 6.925], [8.343, 7.243, 6.112], [0.461, 5.994, 1.533], [4.988, 2.409, 0.108], [10.266, 0.722, 3.575], [5.894, 6.897, 6.541], [7.006, 8.187, 9.001], [10.076, 3.04, 5.239]], "O": [[4.966, 7.758, 10.532], [8.317, 5.049, 1.575], [3.008, 0.738, 1.491], [1.206, 2.978, 3.05], [5.089, 4.174, 5.406], [10.208, 3.625, 10.538], [6.255, 3.78, 1.945], [6.47, 9.645, 6.905], [9.234, 0.111, 1.069], [3.602, 3.262, 2.366], [0.314, 0.769, 6.715], [5.7, 5.142, 10.253], [6.544, 8.037, 4.145], [3.48, 7.604, 5.314], [3.255, 1.695, 4.326], [0.866, 4.6, 8.52], [1.983, 9.584, 8.594], [10.174, 6.48, 4.16], [0.757, 9.488, 0.087], [7.034, 2.818, 4.318]], "Si": [[3.01, 8.171, 3.886], [8.73, 7.965, 9.072], [4.183, 1.998, 1.562], [9.941, 9.174, 1.025], [3.652, 4.288, 6.201], [0.754, 8.68, 9.115], [2.664, 3.174, 3.739], [0.149, 6.116, 8.18], [3.517, 10.39, 2.898], [6.127, 3.681, 0.296], [3.973, 1.408, 5.805], [7.027, 6.908, 5.188], [9.011, 0.925, 2.441], [2.102, 6.151, 1.575], [6.825, 0.651, 6.76], [10.35, 2.46, 3.685], [4.879, 6.25, 0.615], [9.934, 7.315, 5.631], [5.448, 1.128, 9.515], [6.409, 10.497, 1.728], [9.822, 10.019, 6.701], [2.823, 1.65, 7.977], [9.712, 1.964, 6.501], [3.45, 9.782, 7.918], [6.91, 5.156, 2.622], [5.799, 7.977, 2.727], [4.131, 6.989, 6.686], [0.277, 3.142, 9.054], [0.367, 7.064, 2.844], [6.702, 4.014, 5.417], [7.753, 2.904, 8.363], [6.031, 8.284, 7.586], [8.858, 3.531, 0.912], [0.416, 9.756, 3.92], [6.33, 1.413, 3.952], [6.297, 8.742, 10.486]]}}, "run_times": ["melt and quench on the learned potential PET-MAD-S 1.6 (with VASP's single points, to correct its pressure), 6 runs (98 to 103 atoms): 6,668 to 7,088 s each on 4 vCPUs (AMD EPYC).", "r²SCAN+rVV10 relaxation in VASP, 6 runs (98 to 103 atoms): 164 to 511 s each on 16 vCPUs (AMD EPYC, Intel Xeon).", "r²SCAN response to a field in VASP, 4 runs (98 to 101 atoms): 698 to 1,224 s each on 16 vCPUs (AMD EPYC, Intel Xeon).", "r²SCAN+rVV10 force constants in VASP, 4 runs (98 to 101 atoms): 431 to 629 s each on 16 vCPUs (AMD EPYC, Intel Xeon).", "r²SCAN+rVV10 elastic constants in VASP, 6 runs (98 to 103 atoms): 603 to 1,302 s each on 16 vCPUs (AMD EPYC).", "HSE06 levels in VASP, 4 runs (98 to 101 atoms): 104 to 166 s each on 16 vCPUs (AMD EPYC, Intel Xeon).", "r²SCAN optical spectrum in VASP, 4 runs (98 to 101 atoms): 480 to 856 s each on 16 vCPUs (AMD EPYC)."]}